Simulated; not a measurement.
{"formula": "Ba3Si2As4", "space_group": "C2/c", "property": "refractive index and optical absorption", "method": {"name": "r²SCAN+rVV10 by independent particles, moved to HSE06's gap, without excitons, local fields, phonons or spin–orbit coupling", "program": "dft", "known_error": "In our tests on 54 crystals with direct gaps over 1.2 eV, it missed the refractive index measured below the gap by 3% on average, while Abbe numbers were about a quarter too high, and absorption near the edge was often only half the measured."}, "notes": ["The onsets share the error of HSE06's gap. In our tests on 150 semiconductors to which it gave 1 to 4 eV, HSE06 missed the measured gap by 0.3 eV on average, and was up to about 1 eV too narrow in ionic ones."], "caution": "The crystal's structure or ground state is in some doubt; see the notes after the results.", "structure": {"cell": {"a": 9.566, "b": 17.481, "c": 7.718, "beta": 122.58}, "sites": [["Ba", "4e", 0, 0.0565, 0.25], ["Ba", "4e", 0, 0.5659, 0.25], ["Ba", "4e", 0, 0.8097, 0.25], ["Si", "8f", 0.148, 0.3186, 0.3435], ["As", "8f", 0.2394, 0.4276, 0.2545], ["As", "8f", 0.2455, 0.198, 0.2945]], "relaxed_in": "r²SCAN+rVV10", "starting_structure": "a measured one from the Crystallography Open Database"}, "values": {"refractive_index_at_long_wavelengths": 2.96, "electronic_permittivity": 8.77, "refractive_index_at_589_nm": 3.51, "refractive_index_at_589_nm_by_polarisation": {"at 11° from a": 3.44, "along b": 3.52, "at 44° from c": 3.58}, "birefringence_at_long_wavelengths": 0.201, "birefringence_at_589_nm": 0.14, "abbe_number": null, "onset_of_direct_absorption_at_1_per_μm_eV": 1.62, "onset_above_band_gap_eV": 0.3, "onset_of_direct_absorption_at_10_per_μm_eV": 2.06, "direct_absorption_at_589_nm_per_μm": 11, "efficiency_of_an_ideal_solar_cell_0.5_μm_thick_by_direct_absorption_percent": 23.4}, "ground_state": {"method": "r²SCAN+rVV10", "program": "dft", "energy_above_hull_meV_per_atom": 0, "magnetic_order": "none"}, "notes_on_the_results": {"notes": ["Every transition is moved up by 0.34 eV, which makes the least direct gap 1.40 eV, as in HSE06. The band gap in HSE06 is 1.32 eV, and without phonons nothing is absorbed between the two.", "The transition across r²SCAN+rVV10's least direct gap, at Γ, is forbidden or nearly so: its Kane energy 2|p|²/m is under 0.01 eV. The first transition at that point whose mean Kane energy is 1 eV or more lies 1.28 eV higher.", "Some polarisation reaches 1 per μm at 1.59 eV, and at 1.78 eV all of them do, a spread of 0.19 eV. The first polarisation lies at 7° from a and the last at 46° from c, 84° apart.", "Up to 8 eV, the mean ε₂, smoothed, has peaks of 11 at 4.4 eV and 11 at 5.3 eV.", "Light of 589 nm lies above the direct gap, so the index there is the real part of a complex one, which we haven't tested and which can change fast with the wavelength. The mean index doesn't rise from 656 nm to 486, where it is 3.51 and 3.46, so it has no Abbe number.", "Sunlight (AM1.5G) offers 35.4 mA/cm² above the band gap of 1.32 eV, of which a film 500 nm thick on a mirror, with no reflection at its front, absorbs 24.9 by direct transitions. With only the radiative loss of a perfect absorber with that gap, a film's efficiency would be 23.4%.", "The remaining notes are on the crystal's structure and ground state.", "At its size, the gap in r²SCAN+rVV10 is typically 20 to 40% too narrow, by our tests, and can be under half the real one."]}, "run_times": {"this_property": ["HSE06 single point with band energies (18 atoms, 36 k-points, bands at 4 k-points): 40 s on 32 vCPUs (AMD EPYC).", "r²SCAN+rVV10 single point with independent-particle optics, 2 runs (18 atoms, 36 k-points): 20 s (1 k-point for the optics, 59 empty bands) and 12 min (125 empty bands) on 16 vCPUs (AMD EPYC).", "Together these used 3.6 vCPU-hours."]}}